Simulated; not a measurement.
{"formula": "Y3NiSn3", "space_group": "C2/m", "property": "relaxed structure and formation energy", "method": {"name": "r²SCAN", "program": "dft", "known_error": "On alloys and other crystals with few anions or none in our tests, it missed measured formation enthalpies by 0.05 eV per atom and volumes by 1.5% on average. Its competing phases and elements may have used any of our builds. Put on one zero, their energies agreed within 0.13 meV per atom in nine of ten, but about one magnetic run in fifty ended in another state."}, "notes": ["A learned potential took the relaxation's first steps, and DFT finished it. No distortion of lower symmetry was looked for, except any that an order of spins or orbitals brings, so the crystal may be unstable against one.", "The values with spin–orbit coupling rest on a further run, with no atom moved. All the others leave it out.", "The hull is built from a list of measured and predicted phases of these elements, in the same method. Most of those were relaxed by a learned potential and then loosely by DFT, which in a few left the potential's cell as it was.", "In our tests the cohesive energies of 22 transition metals missed by 0.4 eV per atom on average, and a compound carries its elements' errors in proportion.", "The states at the Fermi level are averaged over about 0.1 eV.", "A label such as Y1 counts that element's sites, in the structure's order.", "The formation energy is relative to hcp Y (ferromagnetic in r²SCAN, unlike the real metal; the moments lower that metal by about 40 meV per Y atom), ferromagnetic fcc Ni and grey Sn.", "Our list of phases has no other structure of this formula, so none was compared.", "r²SCAN puts grey tin, the reference for Sn, about 0.1 eV per atom too far below white tin, the metal (against the real difference in Mehl et al., arXiv:2010.07168). So a metal's formation energy can be about 0.1 eV too high for each Sn atom, as our fit to measured intermetallics also finds, with a wide scatter. That changes its energy above the hull only where elemental Sn is a competing phase."], "structure": {"cell": {"a": 11.089, "b": 4.448, "c": 14.763, "beta": 109.8}, "sites": [["Y", "4i", 0.027, 0, 0.384], ["Y", "4i", 0.0934, 0, 0.9194], ["Y", "4i", 0.2436, 0, 0.2338], ["Ni", "4i", 0.2562, 0, 0.6076], ["Sn", "4i", 0.3488, 0, 0.4584], ["Sn", "4i", 0.3673, 0, 0.9232], ["Sn", "4i", 0.4645, 0, 0.7585]], "relaxed_in": "r²SCAN", "before_relaxation": {"source": "a calculated one from the Alexandria database", "space_group": "C2/m", "cell": {"a": 11.134, "b": 4.46, "c": 14.821, "beta": 109.58}, "sites": [["Y", "4i", 0.0253, 0, 0.3831], ["Y", "4i", 0.0939, 0, 0.9194], ["Y", "4i", 0.2425, 0, 0.2339], ["Ni", "4i", 0.2585, 0, 0.6095], ["Sn", "4i", 0.3488, 0, 0.4589], ["Sn", "4i", 0.3679, 0, 0.9237], ["Sn", "4i", 0.4675, 0, 0.7597]]}}, "values": {"formation_energy_eV_per_atom": -0.776, "energy_above_hull_meV_per_atom": 15, "cohesive_energy_eV_per_atom": 4.6, "band_gap_eV": 0.0, "states_at_fermi_level_per_eV_per_atom": 0.5, "unenhanced_sommerfeld_coefficient_mJ_per_K2_per_mol_of_atoms": 1.19, "density_g_per_cm3": 6.61, "volume_Å3_per_atom": 24.47, "magnetic_order": "none", "formation_energy_with_spin_orbit_eV_per_atom": -0.777, "band_gap_with_spin_orbit_eV": 0.0, "states_at_fermi_level_with_spin_orbit_per_eV_per_atom": 0.5, "dimensions_of_bonding": 3, "is_polar": false, "nearest_neighbours_Å": {"Ni–Sn": 2.55, "Sn–Sn": 2.98, "Y–Sn": 3.02}, "neighbours": {"Y1": "7 Sn at 3.08 to 3.40 Å, 4 Ni (1 at 3.18, 2 at 3.25 and 1 at 3.42 Å) and 4 Y (1 at 3.67, 1 at 3.78 and 2 at 3.88 Å)", "Y2": "7 Sn at 3.02 to 3.37 Å and 2 Y at 3.65 Å", "Y3": "6 Sn at 3.12 to 3.23 Å, 2 Ni at 3.23 Å and 4 Y (1 at 3.65, 1 at 3.78 and 2 at 3.88 Å)", "Ni": "4 Sn (2 at 2.55, 1 at 2.61 and 1 at 2.73 Å) and 6 Y at 3.18 to 3.42 Å", "Sn1": "3 Ni (2 at 2.55 and 1 at 2.73 Å), 6 Y at 3.12 to 3.40 Å and 1 Sn at 3.16 Å", "Sn2": "2 Sn at 2.98 and 3.05 Å and 7 Y at 3.02 to 3.37 Å", "Sn3": "1 Ni at 2.61 Å, 1 Sn at 2.98 Å and 7 Y at 3.08 to 3.23 Å"}, "shortest_distances_of_other_pairs_Å": {"Ni–Ni": 3.84}, "lowest_mixture_of_other_formulas": [{"formula": "YSn", "space_group": "Cmcm", "share_of_atoms": 0.571, "formation_energy_eV_per_atom": -0.853, "structure_is_by_analogy": true}, {"formula": "YNiSn", "space_group": "Pnma", "share_of_atoms": 0.429, "formation_energy_eV_per_atom": -0.708, "structure_is_from": "the Materials Project"}], "energy_above_that_mixture_meV_per_atom": 15}, "notes_on_the_results": {"notes": ["The relaxed crystal is itself among the listed phases, one from Alexandria.", "No lower state came from starting with parallel or opposed spins."]}, "run_times": {"relaxation_and_ground_state": ["The learned potential PET-OMat, first guess at the structure, which DFT may not use (14 atoms): 5 s on 4 vCPUs (AMD EPYC).", "r²SCAN single point (14 atoms, 36 k-points, spin-polarised): 33 s on 4 vCPUs (AMD EPYC).", "r²SCAN single point, 11 runs: from 9 s (14 atoms, 120 k-points, light settings) to 58 s (28 atoms, 60 k-points, spin-polarised, light settings) on 16 vCPUs, summing to 4.7 min.", "r²SCAN relaxation (14 atoms, 120 k-points, 7 steps): 25 s on 16 vCPUs (AMD EPYC).", "r²SCAN single point with band energies (14 atoms, 144 k-points, bands at 232 k-points): 32 s on 16 vCPUs (AMD EPYC).", "r²SCAN single point with density of states (14 atoms, 98 k-points, 784-point k-mesh for the density of states): 16 s on 16 vCPUs (AMD EPYC).", "r²SCAN+SOC single point with density of states (14 atoms, 98 k-points, 784-point k-mesh for the density of states): 1.9 min on 16 vCPUs (AMD EPYC).", "Together these used 2.1 vCPU-hours."]}}